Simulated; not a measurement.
{"formula": "Ni15O28", "space_group": "P1", "property": "magnetic ordering temperature, exchange couplings and magnons", "method": {"name": "r²SCAN linear response, with a classical Monte Carlo", "program": "The DFT code and UppASD 6.0.2", "known_error": "On insulators it came within a fifth of the measured ordering temperature for 10 of 16 in our first test, but within a quarter for only 3 of 11 in a second, where it gave 0.5 to 5 times the measured one."}, "notes": ["These values belong to the calculated collinear order, which may well not be the real one, and another order would have others.", "The spins are turned slightly, with all the electrons free to relax, and the energy is mapped on E = −Σ J e·e over pairs of unit vectors, so a positive J favours parallel spins.", "The response is on a k-mesh of 80 points, with 442 empty bands and a smearing of 0.05 eV.", "The response leaves out the U with which the crystal was relaxed.", "The model leaves out anisotropy, which can hold a collinear order against a small gain.", "The Curie–Weiss temperature is much rougher than an ordering temperature, and can have the wrong sign where couplings compete.", "A coupling's neighbours are the number of such pairs that an atom of its first site has, on average.", "For Cr, Mn, Fe and Ni, r²SCAN's couplings are about 1.1 to 1.7 times too strong (judging by Alaei et al., arXiv:2504.15764). Classical spins order too low, which partly hides that in the temperature.", "An element's sites are numbered as they come in the structure.", "The remaining notes are on the crystal's structure and ground state.", "In our tests on oxides of divalent Mn or Ni, the gap in r²SCAN with a U was mostly too narrow, by up to 1.8 eV.", "r²SCAN+U can choose the wrong magnetic order, or give one to a crystal that really has none.", "With a U, an order of the d orbitals can distort a crystal far more than it really does."], "caution": "The crystal's structure or ground state is in some doubt; see the notes after the results.", "structure": {"cell": {"a": 7.458, "b": 8.086, "c": 8.522, "alpha": 105.38, "beta": 106.18, "gamma": 102.94}, "sites": [["Ni", "1a", 0, 0, 0], ["Ni", "1a", 0.0003, 0.4985, 0.9956], ["Ni", "1a", 0.0727, 0.2117, 0.7842], ["Ni", "1a", 0.1437, 0.9267, 0.5653], ["Ni", "1a", 0.2156, 0.6418, 0.3494], ["Ni", "1a", 0.2904, 0.3572, 0.1407], ["Ni", "1a", 0.36, 0.0708, 0.9261], ["Ni", "1a", 0.4275, 0.7851, 0.708], ["Ni", "1a", 0.5003, 0.499, 0.4965], ["Ni", "1a", 0.5713, 0.2114, 0.2852], ["Ni", "1a", 0.6359, 0.9236, 0.0694], ["Ni", "1a", 0.7083, 0.6395, 0.8531], ["Ni", "1a", 0.785, 0.3552, 0.6408], ["Ni", "1a", 0.8582, 0.0705, 0.4266], ["Ni", "1a", 0.9258, 0.782, 0.2097], ["O", "1a", 0.0276, 0.2513, 0.9939], ["O", "1a", 0.0473, 0.4348, 0.787], ["O", "1a", 0.0931, 0.9903, 0.7978], ["O", "1a", 0.118, 0.1553, 0.5767], ["O", "1a", 0.1704, 0.6997, 0.5578], ["O", "1a", 0.1908, 0.8606, 0.3392], ["O", "1a", 0.2399, 0.4142, 0.3464], ["O", "1a", 0.2654, 0.5781, 0.1434], ["O", "1a", 0.3051, 0.1264, 0.1322], ["O", "1a", 0.3367, 0.297, 0.9312], ["O", "1a", 0.377, 0.8425, 0.9175], ["O", "1a", 0.4068, 0.0126, 0.7204], ["O", "1a", 0.4476, 0.5567, 0.7012], ["O", "1a", 0.4788, 0.7261, 0.5025], ["O", "1a", 0.5222, 0.2722, 0.4912], ["O", "1a", 0.5518, 0.4394, 0.2904], ["O", "1a", 0.5929, 0.9848, 0.278], ["O", "1a", 0.6212, 0.1519, 0.0767], ["O", "1a", 0.658, 0.6967, 0.0608], ["O", "1a", 0.6949, 0.8712, 0.8661], ["O", "1a", 0.7349, 0.417, 0.8468], ["O", "1a", 0.762, 0.5819, 0.6475], ["O", "1a", 0.809, 0.1267, 0.6327], ["O", "1a", 0.8315, 0.2958, 0.4316], ["O", "1a", 0.8802, 0.8426, 0.4165], ["O", "1a", 0.9023, 0.0089, 0.2106], ["O", "1a", 0.9524, 0.5605, 0.2041], ["O", "1a", 0.9691, 0.747, 0.0007]], "relaxed_in": "r²SCAN+U (U = 2.4 eV on Ni)", "starting_structure": "a guess, made by putting other elements into another crystal's structure, and relaxing or resizing it with learned potentials"}, "values": {"curie_temperature_K": null, "mean_field_temperature_K": null, "curie_weiss_temperature_K": -242, "model_keeps_the_order": false, "magnon_bandwidth_meV": null, "mean_spins_with_what_they_induce_μB": {"Ni2": 0.86, "Ni1": 1.87, "Ni4": 0.99}, "chief_couplings": [{"pair": "Ni2–Ni1", "distance_Å": 4.04, "neighbours": 1, "spins": "opposed", "J_meV": -35.0}, {"pair": "Ni2–Ni1", "distance_Å": 4.04, "neighbours": 1, "spins": "opposed", "J_meV": -23.8}, {"pair": "Ni2–Ni1", "distance_Å": 8.77, "neighbours": 1, "spins": "opposed", "J_meV": 0.14}, {"pair": "Ni1–Ni4", "distance_Å": 4.07, "neighbours": 1, "spins": "parallel", "J_meV": -39.0}, {"pair": "Ni1–Ni4", "distance_Å": 6.23, "neighbours": 1, "spins": "parallel", "J_meV": -0.35}, {"pair": "Ni2–Ni2", "distance_Å": 8.09, "neighbours": 2, "spins": "parallel", "J_meV": 1.2}]}, "ground_state": {"method": "r²SCAN+U", "program": "dft", "energy_above_hull_meV_per_atom": 140, "magnetic_order": "ferrimagnetic", "kind_of_order_is_decided_in_this_method": false}, "notes_on_the_results": {"notes": ["In this calculation it is an insulator. That is judged on a k-mesh, between whose points so narrow a gap may close. The moments on O3 (0.11 μB) and O6 (0.15 μB) count as induced, and not as spins.", "All of one atom's couplings add up to: Ni2 +61.2, Ni1 +21.1, Ni4 −38.9 meV. In such a sum each counts as positive where it favours this order. The model fades them out between 7 and 14 Å, and each sum is of the faded ones, though the chief couplings are given whole. In the model, parallel spins lie 39 meV per spin above this order, with the structure held.", "Cooled in UppASD, the model ends in another collinear order, 26 meV per spin below this order. That gain is 78.3% of the cooled state's energy. In that state the Ni1–Ni4 pairs at 4.07 Å that are parallel in this order have a mean cosine of −1.00, and the Ni2–Ni4 pairs at 5.60 Å that are opposed in this order have a mean cosine of +1.00.", "In a classical Monte Carlo (UppASD) the cooled state orders at 37 K, against 280 K in mean field. Since that state isn't the collinear order that was calculated, neither of its temperatures is given as a value. Couplings from small turns may not hold so far from the calculated order, so they suggest only that turning some spins would lower it. In one direction its order has next to no stiffness, since its layers or chains are hardly coupled or since couplings cancel, and a lone layer or chain of such spins never quite orders. So the Monte Carlo's figure is only an estimate: the temperature at which the order spreads across the finite sample that was simulated, or across one of its layers. Whether and where the real crystal orders would depend on its anisotropy and on quantum fluctuations, which are left out. In a ferrimagnet the Curie–Weiss temperature describes only the susceptibility far above the transition, and says little about the transition itself.", "With the same couplings, quantum spins that all had one S would have mean-field and Curie–Weiss temperatures (S + 1)/S times as large as these classical ones. But the model's moments differ in size, and if the real spins do too, no such factor holds.", "The remaining notes are on the crystal's structure and ground state.", "The crystal's relaxation began in space group P-1 with 43 atoms in the primitive cell, and didn't keep that symmetry.", "The magnetic order is undecided, since the lowest states are too close to rank with confidence.", "Against the structure on which the magnetic orders were first compared, the lowest one's relaxation strains the crystal by up to 1.1% and shifts atoms by up to 0.12 Å."]}, "run_times": {"this_property": ["r²SCAN single point (43 atoms, 48 k-points, spin-polarised, light settings): 75 s on 16 vCPUs (AMD EPYC).", "r²SCAN single point with exchange couplings (43 atoms, 80 k-points, spin-polarised): 41 min on 32 vCPUs (AMD EPYC).", "UppASD, classical Heisenberg Monte Carlo temperature scan with the model's ground state (3 spins and 111 couplings per cell, supercells of some thousands of spins): 33 s on 16 vCPUs (Intel Xeon).", "Together these used 22 vCPU-hours."]}}